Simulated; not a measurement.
{"formula": "PbZnO3", "space_group": "R3c", "property": "phonon spectrum", "method": {"name": "harmonic phonons by finite displacements in r²SCAN", "program": "The DFT code for the forces and phonopy 4.13 for the interpolation, with our own scripts for the force constants and sums", "known_error": "In our tests of r²SCAN on insulators without moments, the highest optical frequency at Γ, without any longitudinal shift, was typically 1.3% from the measured one (91 crystals) and the entropy at 298 K 1.2% (62), with nine in ten within about 6 and 4%, but one soft polar mode was 30% too low."}, "notes": ["The force constants are from frozen waves at 4 distinct wavevectors, on a superlattice that is at least 10 Å across.", "The sums over the modes are given whether or not the crystal survives to each temperature, and leave out anharmonicity and thermal expansion.", "An instability between the calculated wavevectors could be missed, as could a weak one to a uniform strain.", "The Debye temperature is that of a Debye spectrum with the same mean frequency, and can lie far from the usual one, which rests on the sound waves.", "The dispersion's lines are in the reciprocal axes of the conventional cell, and run from Γ up to the wave that doubles the primitive cell. A point with * is interpolated, which is least sure for the lowest branches, and can make a real mode imaginary. Without the LO–TO splitting, its longitudinal modes may be too low at ζ = 0, and any interpolated point is less sure.", "Wavevectors q are in the reciprocal axes of the conventional cell.", "The vibrations are calculated without spin–orbit coupling, which can shift them with such heavy atoms.", "The remaining notes are on the crystal's structure and ground state.", "The gap of an oxide of Zn, Cd, In or tetravalent Sn in r²SCAN is often half the real one."], "caution": "Some of these results are doubtful; see the notes after them.", "structure": {"cell": {"a": 5.429, "c": 14.352}, "sites": [["Pb", "6a", 0, 0, 0], ["Zn", "6a", 0, 0, 0.218], ["O", "18b", 0.042, 0.3595, 0.2749]], "relaxed_in": "r²SCAN", "starting_structure": "a calculated one from the Materials Project"}, "values": {"has_imaginary_modes": false, "highest_frequency_cm-1": 595, "optical_frequencies_at_gamma_cm-1": [101, 133, 133, 141, 156, 156, 182, 182, 200, 203, 239, 239, 285, 285, 336, 336, 372, 386, 386, 431, 457, 457, 490, 497, 563, 563, 582], "frequencies_at_zone_boundary_cm-1": {"q = (0, 1/2, 1)": [66, 84, 86, 87, 92, 135, 142, 145, 158, 169, 196, 199, 247, 272, 273, 288, 295, 341, 359, 374, 391, 431, 433, 447, 487, 515, 523, 550, 576, 580], "q = (1/2, 0, 1/2)": [77, 77, 85, 85, 104, 104, 158, 158, 175, 175, 190, 190, 224, 224, 285, 285, 334, 334, 365, 365, 418, 418, 424, 424, 486, 486, 542, 542, 586, 586], "q = (0, 0, 3/2)": [82, 82, 82, 82, 97, 97, 161, 161, 185, 185, 185, 185, 273, 273, 273, 273, 349, 349, 361, 361, 361, 361, 473, 473, 518, 518, 518, 518, 578, 578]}, "dispersion_cm-1": {"(ζ, 0, 0)": {"ζ = 0": [0, 0, 0, 101, 133, 133, 141, 156, 156, 182, 182, 200, 203, 239, 239, 285, 285, 336, 336, 372, 386, 386, 431, 457, 457, 490, 497, 563, 563, 582], "ζ = 3/4*": [65, 67, 86, 101, 102, 116, 142, 158, 173, 173, 183, 202, 247, 254, 272, 299, 312, 328, 358, 376, 398, 407, 436, 452, 489, 499, 534, 539, 565, 594], "ζ = 3/2": [66, 84, 86, 87, 92, 135, 142, 145, 158, 169, 196, 199, 247, 272, 273, 288, 295, 341, 359, 374, 391, 431, 433, 447, 487, 515, 523, 550, 576, 580]}, "(ζ, ζ, 0)": {"ζ = 0": [0, 0, 0, 101, 133, 133, 141, 156, 156, 182, 182, 200, 203, 239, 239, 285, 285, 336, 336, 372, 386, 386, 431, 457, 457, 490, 497, 563, 563, 582], "ζ = 1/3*": [73, 79, 82, 92, 109, 113, 142, 143, 175, 182, 185, 197, 232, 246, 264, 302, 319, 334, 367, 375, 405, 421, 426, 436, 490, 494, 534, 545, 582, 590], "ζ = 1/2": [66, 84, 86, 87, 92, 135, 142, 145, 158, 169, 196, 199, 247, 272, 273, 288, 295, 341, 359, 374, 391, 431, 433, 447, 487, 515, 523, 550, 576, 580]}, "(0, 0, ζ)": {"ζ = 0": [0, 0, 0, 101, 133, 133, 141, 156, 156, 182, 182, 200, 203, 239, 239, 285, 285, 336, 336, 372, 386, 386, 431, 457, 457, 490, 497, 563, 563, 582], "ζ = 3/4*": [48, 48, 68, 97, 112, 112, 141, 168, 168, 187, 187, 190, 246, 246, 285, 287, 287, 343, 343, 370, 383, 383, 442, 474, 474, 491, 518, 551, 551, 593], "ζ = 3/2": [82, 82, 82, 82, 97, 97, 161, 161, 185, 185, 185, 185, 273, 273, 273, 273, 349, 349, 361, 361, 361, 361, 473, 473, 518, 518, 518, 518, 578, 578]}}, "density_of_states": {"bin_width_cm-1": 40, "percent_of_modes": [0, 7, 12, 7, 13, 3, 7, 6, 6, 8, 9, 3, 7, 6, 7]}, "mean_frequency_cm-1": 296, "mean_frequency_by_element_cm-1": {"Pb": 132, "Zn": 168, "O": 394}, "debye_temperature_of_the_mean_frequency_K": 569, "widest_gap_cm-1": 0, "zero_point_energy_meV_per_atom": 55.1, "vibrational_free_energy_meV_per_atom": {"50 K": 55, "100 K": 53, "200 K": 41, "298 K": 21, "600 K": -78, "1000 K": -267}, "vibrational_entropy_J_per_K_mol_atoms": {"50 K": 1.9, "100 K": 6.5, "200 K": 15.7, "298 K": 23.3, "600 K": 38.9, "1000 K": 51.2}, "isochoric_heat_capacity_J_per_K_mol_atoms": {"50 K": 4.1, "100 K": 9.6, "200 K": 17.0, "298 K": 20.5, "600 K": 23.7, "1000 K": 24.5}, "isochoric_specific_heat_at_298_K_J_per_g_K": 0.32, "mean_on_site_force_constant_N_per_m": {"Pb": 303, "Zn": 130, "O": 161}, "rms_displacement_along_one_axis_at_298_K_Å": {"Pb": 0.066, "Zn": 0.085, "O": 0.083}, "rms_displacement_along_one_axis_at_0_K_Å": {"Pb": 0.028, "Zn": 0.043, "O": 0.057}, "rms_displacement_by_axis_at_298_K_Å": {"Pb": {"c": 0.073, "perpendicular to c": 0.062}, "Zn": {"c": 0.097, "perpendicular to c": 0.079}, "O": {"c": 0.093, "perpendicular to c": 0.078}}}, "ground_state": {"method": "r²SCAN", "program": "dft", "energy_above_hull_meV_per_atom": 12, "magnetic_order": "none"}, "notes_on_the_results": {"notes": ["With so small a gap the electrons are smeared by 0.15 eV, as a metal's are, which can put some of them across it.", "The band gap in r²SCAN is too small for Born charges, so the LO–TO splitting is left out near Γ, and the top of each band of modes may be too low. So may the highest frequency, and any gap between the bands may be too wide or not be real.", "The zone's boundary is listed only where a wave doubles the cell. The softest mode there has 66% of its kinetic energy on Pb, 23% on Zn and 10% on O.", "The spectrum has no gap wider than 6 cm⁻¹."]}, "run_times": {"this_property": ["r²SCAN single point (10 atoms, 8×8×8 k-mesh): 20 s on 4 vCPUs (AMD EPYC).", "r²SCAN single point, 45 runs: from 12 s (10 atoms, 8×8×8 k-mesh) to 29 s (20 atoms, 256 k-points) on 16 vCPUs, summing to 17 min.", "phonopy, phonon spectrum and thermal properties from given force constants (10 atoms): 1 s on 4 vCPUs (AMD EPYC).", "phonopy, phonon density of states from given force constants (10 atoms): 1 s on 4 vCPUs (AMD EPYC).", "phonopy, phonon dispersion from given force constants (10 atoms): 2 s on 4 vCPUs (AMD EPYC).", "Together these used 4.5 vCPU-hours."]}}